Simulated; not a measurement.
{"formula": "Cd4ZnF10", "space_group": "R-3m", "property": "effective masses", "method": {"name": "r²SCAN without spin–orbit coupling or phonons, as the bare bands' conductivity masses, averaged over each edge's carriers at 300 K", "program": "The DFT code and BoltzTraP2 26.3.1", "known_error": "We have no test on bands as narrow as its holes', whose masses depend strongly on the functional, and whose real carriers often hop as small polarons, while in our tests the electrons' masses of 12 semiconductors were 8% off HSE06's."}, "notes": ["A carrier's mass is the harmonic mean over directions.", "The distance to the next band is the least at one k-point, among the states within 0.1 eV of the edge.", "Values are capped at 50 mₑ. A heavier mass is only rough, and the interpolation's noise can make it far too light.", "Coordinates of k are in the reciprocal axes of the conventional cell.", "The remaining notes are on the crystal's structure and ground state.", "The gap of a halide in r²SCAN is typically 25 to 35% too narrow, by our tests."], "values": {"electron_mass_mₑ": 0.43, "electron_masses_by_direction_mₑ": {"in the ab plane": 0.42, "along c": 0.46}, "electron_density_of_states_mass_mₑ": 0.42, "effective_density_of_conduction_states_at_300_K_per_cm3": 6.9e+18, "conduction_bottom_at": "Γ", "distance_to_the_next_conduction_band_eV": 0.95, "hole_mass_mₑ": 10, "hole_masses_by_direction_mₑ": {"in the ab plane": 6.6, "along c": "over 50"}, "hole_density_of_states_mass_mₑ": 15, "effective_density_of_valence_states_at_300_K_per_cm3": 1.5e+21, "valence_top_at": "zone-boundary point k = (0, 0.5, 1)", "distance_to_the_next_valence_band_eV": 0.08}, "structure": {"cell": {"a": 3.784, "c": 45.398}, "sites": [["Cd", "6c", 0, 0, 0.2012], ["Cd", "6c", 0, 0, 0.3963], ["Zn", "3a", 0, 0, 0], ["F", "6c", 0, 0, 0.0449], ["F", "6c", 0, 0, 0.1495], ["F", "6c", 0, 0, 0.253], ["F", "6c", 0, 0, 0.3465], ["F", "6c", 0, 0, 0.448]], "relaxed_in": "r²SCAN", "starting_structure": "a calculated one from the Alexandria database"}, "ground_state": {"method": "r²SCAN", "program": "dft", "energy_above_hull_meV_per_atom": 36, "magnetic_order": "none"}, "notes_on_the_results": {"notes": ["Holes, whose edge lies at the zone-boundary point k = (0, 0.5, 1): 6.64 mₑ in the ab plane and 5600 along c, with a harmonic mean of 9.96. Their density-of-states mass, with all bands and valleys, is 15.0 mₑ. At the edge's own wavevector, the next band lies 0.20 eV lower. Among the states within 0.1 eV of the edge, that vertical distance falls to about 0.08 eV."]}, "run_times": {"this_property": ["r²SCAN single point with band energies, 3 runs (15 atoms, 64 k-points): from 16 s (bands at 18 k-points) to 29 s (bands at 54 k-points) on 4 vCPUs (Intel Xeon), summing to 63 s.", "r²SCAN single point with band energies, 3 runs (15 atoms, 64 k-points): from 15 s (bands at 204 k-points) to 23 s (bands at 320 k-points) on 16 vCPUs (Intel Xeon), summing to 56 s.", "BoltzTraP2, band interpolation and Boltzmann transport (15 atoms, 5 bands, 269 irreducible k-points): 9 s on 4 vCPUs (AMD EPYC).", "Together these used 20 vCPU-minutes."]}}